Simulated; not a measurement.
{"formula": "YPTeSe3", "space_group": "P-1", "property": "refractive index and optical absorption", "method": {"name": "r²SCAN+rVV10 by independent particles, moved to HSE06's gap, without excitons, local fields, phonons or spin–orbit coupling", "program": "dft", "known_error": "In our tests on 54 crystals with direct gaps over 1.2 eV, it missed the refractive index measured below the gap by 3% on average, while Abbe numbers were about a quarter too high, and absorption near the edge was often only half the measured."}, "notes": ["Local fields would lower the index and the absorption most for light polarised perpendicular to its layers. In our tests on four layered semiconductors, that index less the one within the layers was 0.2 to 0.6 too high, so a large birefringence may be half the real one, and a small one many times too small or of the wrong sign. If p, d or f levels of Te form a band edge, spin–orbit coupling mixes them, which can brighten a weak or forbidden transition, though not one that parity forbids, and can shrink the spread between polarisations.", "The onsets share the error of HSE06's gap. In our tests on 150 semiconductors to which it gave 1 to 4 eV, HSE06 missed the measured gap by 0.3 eV on average, and was up to about 1 eV too narrow in ionic ones.", "Coordinates of k are in the reciprocal axes of the conventional cell.", "The remaining notes are on the crystal's structure and ground state.", "Without spin–orbit coupling, a narrow gap in r²SCAN+rVV10 of a compound of Sb, Te, Hg or Tl can be too wide as well as too narrow."], "caution": "Some of these results are doubtful; see the notes after them.", "values": {"refractive_index_at_long_wavelengths": 2.75, "electronic_permittivity": 7.58, "refractive_index_at_589_nm": 3.1, "refractive_index_at_589_nm_by_polarisation": {"at 15° from c": 2.97, "at 12° from b": 3.1, "nearly perpendicular to the bc plane": 3.22}, "birefringence_at_long_wavelengths": 0.183, "birefringence_at_589_nm": 0.257, "abbe_number": null, "onset_of_direct_absorption_at_1_per_μm_eV": 2.11, "onset_above_band_gap_eV": 0.87, "onset_of_direct_absorption_at_10_per_μm_eV": 2.75, "direct_absorption_at_589_nm_per_μm": 0.96, "efficiency_of_an_ideal_solar_cell_0.5_μm_thick_by_direct_absorption_percent": 15.1}, "structure": {"cell": {"a": 6.779, "b": 6.881, "c": 7.113, "alpha": 88.6, "beta": 86.75, "gamma": 87.97}, "sites": [["Y", "2i", 0.1996, 0.2322, 0.068], ["P", "2i", 0.3016, 0.7512, 0.7922], ["Te", "2i", 0.3738, 0.7588, 0.1279], ["Se", "2i", 0.0984, 0.0066, 0.7401], ["Se", "2i", 0.1019, 0.5073, 0.7487], ["Se", "2i", 0.4318, 0.2539, 0.3919]], "relaxed_in": "r²SCAN+rVV10", "starting_structure": "a calculated one from the Open Quantum Materials Database"}, "ground_state": {"method": "r²SCAN+rVV10", "program": "dft", "energy_above_hull_meV_per_atom": 74, "magnetic_order": "none"}, "notes_on_the_results": {"notes": ["Every transition is moved up by 0.45 eV, which makes the least direct gap 1.40 eV, as in HSE06. The band gap in HSE06 is 1.24 eV, and without phonons nothing is absorbed between the two.", "The transition across r²SCAN+rVV10's least direct gap, at a point near k = (0.05, 0.01, 0.24), is forbidden or nearly so: its Kane energy 2|p|²/m is under 0.01 eV. The first transition at that point whose mean Kane energy is 1 eV or more lies 1.82 eV higher.", "Direct absorption that is under 1 per μm, but can still matter in a thick piece, begins at the least direct gap of 1.40 eV.", "Some polarisation reaches 1 per μm at 1.72 eV, and at 2.35 eV all of them do, a spread of 0.63 eV. The first polarisation lies at 13° from b and the last at 15° from c, 90° apart. In between, the strongest absorption falls back to 1.1 per μm, at 1.94 eV.", "Up to 8 eV, the mean ε₂, smoothed by 0.1 eV, has peaks of 12 at 4.5 eV and 9.0 at 6.4 eV.", "Light of 589 nm lies above the direct gap, so the index there is the real part of a complex one, which we haven't tested and which can change fast with the wavelength. The mean index rises by 0.3505 from 656 to 486 nm, for an Abbe number of 6.0, which doesn't count, since the crystal absorbs at or near those wavelengths.", "Sunlight (AM1.5G) offers 38.0 mA/cm² above the band gap of 1.24 eV, of which a film 500 nm thick on a mirror, with no reflection at its front, absorbs 17.7 by direct transitions. With only the radiative loss of a perfect absorber with that gap, a film's efficiency would be 15.1%.", "Spin–orbit coupling, which is left out, narrows the band gap by 0.05 eV, but hardly changes the least direct one."]}, "run_times": {"this_property": ["HSE06 single point with band energies (12 atoms, 48 k-points, bands at 5 k-points): 26 s on 32 vCPUs (AMD EPYC).", "r²SCAN+rVV10 single point with independent-particle optics (12 atoms, 108 k-points, 150 bands, k·p interpolation between the k-points): 37 s on 16 vCPUs (AMD EPYC).", "r²SCAN+rVV10 single point with independent-particle optics (12 atoms, 108 k-points, 1 k-point for the optics, 29 empty bands): 25 s on 16 vCPUs (AMD EPYC).", "Together these used 30 vCPU-minutes."]}}